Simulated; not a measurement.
{"formula": "HfTa2Nb2", "space_group": "R-3m", "property": "relaxed structure and formation energy", "method": {"name": "r²SCAN", "program": "dft", "known_error": "On alloys and other crystals with few anions or none in our tests, it missed measured formation enthalpies by 0.05 eV per atom and volumes by 1.5% on average. Its competing phases and elements may have used any of our builds. Put on one zero, their energies agreed within 0.13 meV per atom in nine of ten, but about one magnetic run in fifty ended in another state."}, "notes": ["A learned potential took the relaxation's first steps, and DFT finished it. No distortion of lower symmetry was looked for, except any that an order of spins or orbitals brings, so the crystal may be unstable against one.", "The values with spin–orbit coupling rest on a further run, with no atom moved. All the others leave it out.", "The hull is built from a list of measured and predicted phases of these elements, in the same method. Most of those were relaxed by a learned potential and then loosely by DFT, which in a few left the potential's cell as it was.", "In our tests the cohesive energies of 22 transition metals missed by 0.4 eV per atom on average, and a compound carries its elements' errors in proportion.", "The states at the Fermi level are averaged over about 0.1 eV.", "The formation energy is relative to hcp Hf, bcc Ta and bcc Nb.", "Our list of phases has no other structure of this formula, so none was compared."], "structure": {"cell": {"a": 4.745, "c": 14.414}, "sites": [["Hf", "3a", 0, 0, 0], ["Ta", "6c", 0, 0, 0.205], ["Nb", "6c", 0, 0, 0.4072]], "relaxed_in": "r²SCAN", "before_relaxation": {"source": "a calculated one from the Alexandria database", "space_group": "R-3m", "cell": {"a": 4.75, "c": 14.499}, "sites": [["Hf", "3a", 0, 0, 0], ["Ta", "6c", 0, 0, 0.2048], ["Nb", "6c", 0, 0, 0.4061]]}}, "values": {"formation_energy_eV_per_atom": 0.043, "energy_above_hull_meV_per_atom": 47, "cohesive_energy_eV_per_atom": 6.99, "band_gap_eV": 0.0, "states_at_fermi_level_per_eV_per_atom": 1.36, "unenhanced_sommerfeld_coefficient_mJ_per_K2_per_mol_of_atoms": 3.2, "density_g_per_cm3": 12.87, "volume_Å3_per_atom": 18.73, "magnetic_order": "none", "formation_energy_with_spin_orbit_eV_per_atom": 0.037, "band_gap_with_spin_orbit_eV": 0.0, "states_at_fermi_level_with_spin_orbit_per_eV_per_atom": 1.36, "dimensions_of_bonding": 3, "is_polar": false, "nearest_neighbours_Å": {"Nb–Nb": 2.68, "Ta–Nb": 2.85, "Hf–Nb": 2.94}, "neighbours": {"Hf": "6 Nb at 2.94 Å and 8 Ta (2 at 2.96 and 6 at 3.31 Å)", "Ta": "7 Nb (3 at 2.85, 1 at 2.91 and 3 at 3.33 Å), 3 Ta at 2.95 Å and 4 Hf (1 at 2.96 and 3 at 3.31 Å)", "Nb": "4 Nb (1 at 2.68 and 3 at 3.47 Å), 7 Ta (3 at 2.85, 1 at 2.91 and 3 at 3.33 Å) and 3 Hf at 2.94 Å"}, "lowest_mixture_of_other_formulas": [{"formula": "Ta2Nb3", "space_group": "C2/m", "share_of_atoms": 0.667, "formation_energy_eV_per_atom": -0.005, "structure_is_by_analogy": true}, {"formula": "Hf", "share_of_atoms": 0.2}, {"formula": "Ta", "space_group": "P-42_1m", "share_of_atoms": 0.133, "formation_energy_eV_per_atom": -0.01, "lies_below_the_elements_reference": true, "structure_is_from": "the Materials Project"}], "energy_above_that_mixture_meV_per_atom": 47}, "notes_on_the_results": {"notes": ["No lower state came from starting with parallel or opposed spins."]}, "run_times": {"relaxation_and_ground_state": ["The learned potential PET-MAD, first guess at the structure, which DFT may not use (5 atoms): 10 s on 4 vCPUs (AMD EPYC).", "r²SCAN single point, 16 runs: from 7 s (5 atoms, 432 k-points, light settings) to 25 s (10 atoms, 256 k-points, spin-polarised, light settings) on 4 vCPUs (AMD EPYC), summing to 3.7 min.", "r²SCAN single point, 2 runs (10 atoms, 256 k-points, spin-polarised, light settings): 14 to 15 s each on 16 vCPUs (AMD EPYC).", "r²SCAN relaxation (5 atoms, 448 k-points, 6 steps): 16 s on 4 vCPUs (AMD EPYC).", "r²SCAN relaxation (5 atoms, 11×11×11 k-mesh, 6 steps): 14 s on 16 vCPUs (AMD EPYC).", "r²SCAN single point with band energies (5 atoms, 675 k-points, bands at 278 k-points): 19 s on 4 vCPUs (AMD EPYC).", "r²SCAN single point with density of states (5 atoms, 200 k-points, 1,600-point k-mesh for the density of states): 12 s on 4 vCPUs (AMD EPYC).", "r²SCAN+SOC single point with density of states (5 atoms, 200 k-points, 1,600-point k-mesh for the density of states): 14 s on 16 vCPUs (AMD EPYC).", "Together these used 34 vCPU-minutes."]}}